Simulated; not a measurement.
{"formula": "Y2CuAuO4", "space_group": "P-6m2", "property": "orbital make-up of the electronic states", "method": {"name": "r²SCAN, with Löwdin's projections of the states", "program": "our DFT code", "known_error": "In our tests on 61 crystals, our DFT code and VASP agreed within 0.05 eV on a centre and 1 point on a share nine times in ten, but another choice of orbitals often changes a share by 10 to 60% of itself, and typically moves a centre by 0.1 eV, or by 0.3 for an early metal's d and 0.7 for a metal's p."}, "notes": ["Our DFT code projects the states on free atoms' orbitals, made orthogonal by Löwdin's method, and our own script averages over energy, so counts and shares are approximate.", "A shell's centre is the mean energy of the middle 80% of its filled states, over all its element's atoms, and its marks are the means around their 10% and 90% points. Its count includes its share of the bonds, so a formally empty shell has one too.", "What a shell has below the lowest energy that is counted, as in the 2s bands of N, O and F, is left out, so its count can be short.", "Energies are from the valence-band top, and states are counted down to −12 eV. A shell may have gaps between its marks, so its centre is a mean and needn't be a level. Weight in a distant band can pull a mark far out, and the centre too.", "The shares of the highest filled and the lowest empty state are means over any states that are degenerate with them. Those within 0.3 eV can differ, since a flatter band nearby can outweigh that state.", "The d shell of Y is wide enough to take in part of the neighbours' states, so its weight in the filled states can be too high.", "These states are calculated without spin–orbit coupling, which would split Au 5d.", "The remaining notes are on the crystal's structure and ground state.", "r²SCAN binds monovalent Cu in oxides too weakly against divalent Cu and the metal, by about 0.1 eV for each Cu atom in our test against measurement. So it makes Cu₂O unstable against CuO and Cu, though the real one is stable.", "r²SCAN puts Cu's and Ag's filled d levels too high, so such a compound's gap is typically 0.8 to 1.5 eV too narrow, and can close."], "caution": "Some of these results are doubtful; see the notes after them.", "structure": {"cell": {"a": 3.545, "c": 11.691}, "sites": [["Y", "2g", 0, 0, 0.2421], ["Cu", "1c", "1/3", "2/3", 0], ["Au", "1f", "2/3", "1/3", 0.5], ["O", "2h", "1/3", "2/3", 0.1546], ["O", "2i", "2/3", "1/3", 0.3272]], "relaxed_in": "r²SCAN", "starting_structure": "a calculated one from the Open Quantum Materials Database"}, "values": {"filled_shells": {"Y 4d": {"electrons_per_atom": 1.2, "centre_eV": -3.8, "lower_mark_eV": -5.4, "upper_mark_eV": -1.1}, "Cu 3d": {"electrons_per_atom": 9.6, "centre_eV": -0.99, "lower_mark_eV": -3.3, "upper_mark_eV": -0.3}, "Au 5d": {"electrons_per_atom": 9.5, "centre_eV": -2.5, "lower_mark_eV": -4.9, "upper_mark_eV": -1.0}, "O 2p": {"electrons_per_atom": 5.0, "centre_eV": -3.59, "lower_mark_eV": -5.3, "upper_mark_eV": -1.3}}, "shares_within_0.3_eV_of_the_valence_band_top_percent": {"Cu 3d": 63, "O 2p": 19, "Au 5d": 5, "Y 4d": 2, "the rest": 12}, "shares_within_0.3_eV_of_the_conduction_band_bottom_percent": {"Y 4d": 39, "O 2p": 8, "Au 5d": 3, "Cu 3d": 2, "the rest": 49}, "shares_of_the_highest_filled_state_percent": {"Cu 3d": 69, "O 2p": 12, "Y 4d": 1, "the rest": 17}, "shares_of_the_lowest_empty_state_percent": {"Y 4d": 47, "O 2p": 7, "Cu 3d": 1, "the rest": 45}}, "ground_state": {"method": "r²SCAN", "program": "our DFT code", "energy_above_hull_meV_per_atom": 95, "magnetic_order": "none"}, "notes_on_the_results": {"notes": ["The rest of the states lies in shells that aren't named, such as most elements' outer s, or in no orbital, as between the atoms. At the conduction-band bottom it is so large that the named shells are a poor description. Most metals' empty p shells aren't projected on, so their neighbours' counts and shares take in part of that weight."]}, "run_times": {"this_property": ["Our DFT code, r²SCAN single point with density of states (8 atoms, 192 k-points, 1,620-point k-mesh for the density of states): 29 s on 4 vCPUs (AMD EPYC)."]}}